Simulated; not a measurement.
{"formula": "Sr2NiMoO6", "space_group": "Fm-3m", "property": "phonon spectrum", "method": {"name": "harmonic phonons by finite displacements in r²SCAN+U", "program": "Our DFT code for the forces and phonopy 4.13 for the interpolation, with our own scripts for the force constants and sums", "known_error": "In our tests of r²SCAN, 11 of 136 crystals with a measured structure had an imaginary mode, and in 7 crystals whose lowest mode was at 20i to 73i cm⁻¹, VASP's lay within 9 cm⁻¹ of it."}, "notes": ["The force constants are from frozen waves at 4 distinct wavevectors, on a superlattice that is at least 11 Å across.", "Its magnetic state has less symmetry than its space group, as has any distortion that comes with it, which can split modes, and where it makes two kinds of one named point, the softer is listed.", "The LO–TO splitting is from Born charges and ε∞ found by perturbation theory in our DFT code with PBEsol+U, on the crystal as relaxed in PBEsol+U, with a U of 4.38 eV on Mo and 6.2 eV on Ni, so the longitudinal modes and the highest frequency are less sure than the rest.", "The zone's boundary is listed only where a wave doubles the cell.", "The dispersion's lines are in the reciprocal axes of the conventional cell, and run from Γ up to the wave that doubles the primitive cell. A point with * is interpolated, which is least sure for the lowest branches, and can make a real mode imaginary. At ζ = 0 the longitudinal modes have their shift for that direction. The moments make some equivalent directions unlike. Each line is only one of those, and its indices don't say which.", "A negative frequency is an imaginary one.", "The remaining notes are on the crystal's structure and ground state.", "A measured crystal that otherwise matches it is reported with a distortion to a lower symmetry, which the calculated one lacks.", "A real form can lie above another if it is made at high pressure or temperature. DFT can also misrank two forms, as r²SCAN puts rutile above anatase, and hcp Co above bcc.", "In our tests on oxides of divalent Mn or Ni, the gap in r²SCAN with a U was mostly too narrow, by up to 1.8 eV.", "r²SCAN+U can choose the wrong magnetic order, or give one to a crystal that really has none."], "caution": "Some of these results are doubtful; see the notes after them.", "values": {"has_imaginary_modes": true, "most_imaginary_frequency_cm-1": -115, "most_imaginary_at": "Γ", "highest_frequency_cm-1": 840, "optical_frequencies_at_gamma_cm-1": [-115, -115, -115, 119, 119, 119, 123, 123, 123, 236, 236, 238, 268, 269, 269, 338, 339, 339, 438, 438, 438, 604, 604, 631, 631, 631, 840], "frequencies_at_zone_boundary_cm-1": {"X": [-93, 85, 85, 92, 93, 93, 132, 132, 166, 171, 220, 220, 234, 234, 237, 271, 271, 274, 378, 378, 395, 395, 451, 461, 609, 625, 625, 641, 755, 815], "L": [82, 82, 88, 102, 102, 130, 132, 132, 132, 138, 138, 168, 210, 244, 254, 254, 275, 275, 366, 366, 412, 412, 448, 455, 580, 580, 645, 645, 802, 824]}, "dispersion_cm-1": {"(ζ, 0, 0)": {"ζ = 0": [-115, -115, -115, 0, 0, 0, 119, 119, 123, 123, 123, 157, 236, 236, 238, 268, 269, 289, 338, 339, 436, 438, 438, 438, 604, 604, 631, 631, 769, 840], "ζ = 1/2*": [-106, 71, 71, 106, 106, 108, 108, 108, 124, 124, 125, 186, 241, 247, 248, 254, 268, 269, 349, 350, 426, 426, 444, 449, 607, 614, 629, 629, 769, 833], "ζ = 1": [-93, 85, 85, 92, 93, 93, 132, 132, 166, 171, 220, 220, 234, 234, 237, 271, 271, 274, 378, 378, 395, 395, 451, 461, 609, 625, 625, 641, 755, 815]}, "(ζ, ζ, 0)": {"ζ = 0": [-115, -115, -115, 0, 0, 0, 119, 119, 123, 123, 123, 157, 236, 236, 238, 269, 269, 289, 339, 339, 436, 438, 438, 438, 604, 604, 631, 631, 769, 840], "ζ = 1/2*": [79, 86, 91, 96, 105, 108, 124, 128, 135, 142, 145, 188, 208, 238, 258, 259, 265, 299, 355, 356, 410, 416, 452, 453, 579, 610, 631, 646, 785, 825], "ζ = 1": [-93, 85, 85, 92, 93, 93, 132, 132, 166, 171, 220, 220, 234, 234, 237, 271, 271, 274, 378, 378, 395, 395, 451, 461, 609, 625, 625, 641, 755, 815]}, "(ζ, ζ, ζ)": {"ζ = 0": [-115, -115, -115, 0, 0, 0, 119, 119, 123, 123, 123, 158, 236, 236, 238, 268, 269, 289, 338, 339, 437, 438, 438, 438, 604, 604, 631, 631, 769, 840], "ζ = 1/4*": [-54, 6, 10, 60, 60, 104, 115, 115, 118, 131, 131, 159, 215, 255, 256, 267, 268, 276, 343, 344, 429, 429, 443, 447, 592, 592, 638, 638, 781, 837], "ζ = 1/2": [82, 82, 88, 102, 102, 130, 132, 132, 132, 137, 138, 166, 210, 245, 254, 254, 274, 275, 365, 366, 412, 412, 449, 455, 580, 580, 646, 646, 802, 824]}}, "density_of_states": {"bin_width_cm-1": 50, "percent_of_modes": [1, 13, 16, 8, 7, 12, 2, 7, 7, 5, 0, 4, 10, 0, 0, 3, 3], "percent_imaginary": 1.8}, "mean_frequency_cm-1": null, "zero_point_energy_meV_per_atom": null, "vibrational_entropy_J_per_K_mol_atoms": null, "isochoric_heat_capacity_J_per_K_mol_atoms": null}, "structure": {"cell": {"a": 7.878}, "sites": [["Sr", "8c", 0.25, 0.25, 0.25], ["Ni", "4a", 0, 0, 0], ["Mo", "4b", 0.5, 0.5, 0.5], ["O", "24e", 0.2579, 0, 0]], "relaxed_in": "r²SCAN+U (U = 2.4 eV on Ni and 2.7 eV on Mo)", "starting_structure": "a calculated one from the Materials Project"}, "measured": ["The measured heat capacity is 20.23 J/(K·mol of atoms), at 298.15 K, by relaxation and adiabatic calorimetry, for the crystal whose published structure has space group I4/m (Sereda et al., Physical Chemistry Chemical Physics, 2018).", "The measured standard entropy is 23.13 J/(K·mol of atoms), at 298.15 K, by relaxation and adiabatic calorimetry, for the crystal whose published structure has space group I4/m (Sereda et al., Physical Chemistry Chemical Physics, 2018).", "A measured heat capacity is at constant pressure, and so tends to lie above one at constant volume. It also includes any share of the spins and of the conduction electrons.", "A measured entropy includes any share of the spins and of the conduction electrons, and what expansion adds, which a value at a fixed volume leaves out."], "ground_state": {"method": "r²SCAN+U", "program": "our DFT code", "energy_above_hull_meV_per_atom": 6, "magnetic_order": "antiferromagnetic"}, "notes_on_the_results": {"notes": ["There are imaginary modes at 2 of the 4 wavevectors that were calculated. The lowest calculated mode is 115i cm⁻¹ at Γ. It has 100% of its kinetic energy on O. O moves furthest. So the crystal would distort at 0 K, unless zero-point motion prevents it. Heat can make such a structure stable, which harmonic phonons can't show.", "The optical frequencies at Γ are without the shift of the longitudinal modes, which takes none above the highest.", "The sums over the modes don't count as values, since they need every mode to be real. With every imaginary mode, which is 1.8% of all, taken as a real one of the same size, the sums over the zone give a mean frequency of 316 cm⁻¹, a zero-point energy of 58.7 meV per atom, and at 298 K an entropy of 23.9 and a heat capacity of 19.9 J/(K·mol of atoms). The lowest gap in the spectrum runs from 307 to 338 cm⁻¹.", "The forces are those of its calculated antiferromagnetic order at 0 K.", "The remaining notes are on the crystal's structure and ground state.", "The crystal lies 6 meV per atom above another structure of this formula, a measured one (COD 4031530) in space group I4/m."]}, "run_times": {"this_property": ["Our DFT code, r²SCAN+U single point (20 atoms, 64 k-points, spin-polarised): 22 s on 4 vCPUs (AMD EPYC).", "Our DFT code, r²SCAN+U single point, 34 runs (spin-polarised): from 20 s (20 atoms, 64 k-points) to 2.1 min (40 atoms, 32 k-points) on 16 vCPUs, summing to 25 min.", "Our DFT code, PBEsol+U single point, 2 runs (20 atoms, spin-polarised): 11 s (32 k-points) and 20 s (196 k-points) on 4 vCPUs (AMD EPYC).", "Our DFT code, PBEsol+U relaxation (20 atoms, 32 k-points, spin-polarised, 5 steps): 20 s on 4 vCPUs (AMD EPYC).", "Our DFT code, PBEsol+U single point with band energies, 2 runs (20 atoms, 196 k-points, spin-polarised): 13 s (bands at 8 k-points) and 17 s (bands at 36 k-points) on 16 vCPUs (AMD EPYC).", "Our DFT code, PBEsol+U DFPT permittivity and Born charges with their ground state (20 atoms, 64 k-points, 128-point k-mesh for the field's response in a reduced basis, spin-polarised): 2.5 min on 16 vCPUs (AMD EPYC).", "phonopy, phonon spectrum and thermal properties from given force constants (10 atoms): 4 s on 4 vCPUs (AMD EPYC).", "phonopy, phonon density of states from given force constants (10 atoms): 3 s on 4 vCPUs (AMD EPYC).", "phonopy, phonon dispersion from given force constants (10 atoms): 2 s on 4 vCPUs (AMD EPYC).", "Together these used 7.4 vCPU-hours."]}}